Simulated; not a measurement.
{"title": "Infrared bands before and after a step. First ligand exchange, on α-cristobalite SiO₂(101) with 4.9 NH₂ per nm²: Hf(NEtMe)₄ binds at N–H and loses NEtMe as HNEtMe", "sort": "first ligand exchange", "process": "Steps of this sort occur in a precursor's half-cycle of atomic layer deposition. These molecules and this surface are one of many combinations that were calculated for comparison, and need not be a working process.", "equation": "N–H* + Hf(NEtMe)₄ → N–Hf(NEtMe)₃* + HNEtMe", "notation": "A star marks what is bound to the surface. NEtMe is ethylmethylamido.", "surface": "α-cristobalite SiO₂(101) with 4.9 NH₂ per nm²", "molecules": ["Hf(NEtMe)₄, tetrakis(ethylmethylamido)hafnium (TEMAH)", "HNEtMe, ethylmethylamine"], "series": [{"series": "on several surfaces: Hf(NEtMe)₄ binds at X–H and loses NEtMe as HNEtMe", "what_changes": "the surface", "here": "α-cristobalite SiO₂(101) with 4.9 NH₂ per nm²"}, {"series": "on α-cristobalite SiO₂(101) with 4.9 NH₂ per nm²: HfL₄ binds at N–H and loses L as HL", "what_changes": "the ligand L", "here": "NEtMe"}], "method": {"structures": "The slab was cut from the bulk crystal, with two sheets of tetrahedra. Its lowest layers are held at the bulk's places, and their cut bonds are capped with H. Its top was annealed with the learned potential PET-MAD-S 1.6, and r²SCAN+rVV10 then chose among several forms. The cell has r²SCAN+rVV10's own lattice constants. Its top sheet keeps the crystal's tilts. In r²SCAN+rVV10 another pattern of tilts is lower, by 9 meV for each NH₂. A learned potential (or in a few steps a rule) proposed the step's product, and r²SCAN+rVV10 in our DFT code relaxed it and the surface before the step. Lower forms may exist. The periodic cell is 12.86 by 12.86 Å at 99°, with about 10 Å of vacuum along z. For this record each method relaxed all but the 40 held atoms again, in that same cell, by our quasi-Newton optimiser on VASP's forces, to 0.015 eV/Å unless a doubt says otherwise.", "dft": "Plane-wave PAW DFT in VASP 6.6.1, with a cutoff of 520 eV, the Γ point alone, Gaussian smearing of 0.01 eV, a dipole correction, and no spin unless a note says so. A value is r²SCAN+rVV10's unless it names another method.", "vibrations": "Each method's force constants are from central differences of its forces, at ±0.03 Å, or ±0.015 Å for an H on C, N, O, F or another H. Only the atoms whose positions are listed move: the added and the reacting groups, some other groups whose bond to H the step stretches, shortens or turns, and some of the atoms that hold them. The others are held in place, and atoms that a translation of the slab relates share their constants.", "bands": "A band gathers nearby modes with one assignment, and gives their summed intensity and their mean wavenumber, weighted by the intensities of r²SCAN+rVV10's modes. Another method's modes, and those with every moving H replaced by D, are matched by overlap, and left out where that is poor. Modes under 300 cm⁻¹ aren't given, nor the slab's own, nor most that are dark because like groups move out of phase. A band's coupling is the kinetic energy that the held neighbours would have as free masses, as a share of its own. It's stated from 4%, where the band is less sure, and the band is left out from 8%, or from 30% for a ligand's own motion. Some that are given still lie among the slab's own phonons, and would mix with them.", "assignments": "Our code makes the assignments, by each bond's share of the potential energy and the bends' kinetic energies. Shares are rough for bends, and for bonds in a ring or a bridge, so a name with a share under half is unsure too. “On” lists a group's bonded neighbours, and a dash says nothing of a bond's order. Symmetric and antisymmetric compare a bridge's bonds to like atoms, and otherwise the like bonds of the atom that is named first. A skeletal bend changes the directions of the named atom's bonds to heavy atoms. Its share is scaled down above 1100 cm⁻¹, where such motion is mostly recoil. A group is called hydrogen-bonded if its H points towards a C, N, O or F within 2.2 Å, and weakly so within 2.6 Å. Those limits are 2.3 and 2.9 Å for a heavier chalcogen or halogen, and 1.8 and 2.05 Å for a hydride. A force constant is the Cartesian one between the bond's two atoms, along the bond, and not a valence one.", "intensities": "An intensity is the usual double-harmonic one, per mole of cells, for only the named directions of the field. The normal one is from the slope of the whole cell's dipole, so it includes the slab's screening, and is that for a field in the vacuum. That slope is found from the forces in fields of ±0.1 V/Å in PBEsol, and otherwise from the displacements. The in-plane one sums both directions, from PBEsol's Born charges by perturbation theory, with no dipole correction. These are rough on so few k-points, and what their sum misses zero by is taken off the slab's own heavy atoms. ", "anharmonicity": "“With anharmonicity” is an estimate for stretches of H, which takes each bond as a Morse oscillator whose exponent is from DFT's forces at ±0.06 Å, with one exponent for all of a carbon's H. It's rough for hydrogen-bonded groups."}, "known_errors": ["Against 27 measured bands of groups on oxides and nitrides, mostly as powders or films, r²SCAN+rVV10's wavenumbers (with anharmonicity for stretches of H, and otherwise harmonic) are a median 1.5% off, or 27 cm⁻¹, with 11 too high. 25 are within 6%, and the worst is 9% off. Of 24 differences of 20 cm⁻¹ or more between like bands, 19 have the right sign, and their median error is 60%. 2 more measured bands couldn't be matched with a calculated one. 1 hadn't finished, and couldn't turn the verdict. That missed our marks, which were a median of 2.5%, nine in ten within 6%, four signs in five, and differences to 50%.", "Intensities weren't checked on surfaces. In 21 measured bands of 8 small gases, r²SCAN+rVV10's are a median 18% off, and lie between 0.7 and 1.6 times the measured ones, which are themselves unsure by 10 to 20%.", "The former's intensities of over 10 km/mol changed by a median of under 1% (at most 87%).", "The former's intensities of over 10 km/mol changed by a median 3% (at most 25%).", "Wavenumbers are unscaled, and are for this one structure at rest, with its periodic images moving in phase. Overtones, Fermi resonances, line widths, temperature, other conformers and sites, and coupling to groups that are held are all left out."], "before_the_step": {"moving_atoms": "Si₃N₃H₆", "modes_given": "15 of 36", "bands": [{"assignment": "antisymmetric N–H stretch of weakly hydrogen-bonded NH₂ on Si", "at": "N99 N111 N112", "modes": 3, "harmonic_per_cm": {"r²SCAN+rVV10": 3599, "rev-vdW-DF2": 3491, "PBEsol": 3506}, "range_per_cm": [3574, 3609], "with_anharmonicity_per_cm": 3442, "harmonic_with_D_per_cm": 2647, "bond_Å": {"r²SCAN+rVV10": 1.01, "rev-vdW-DF2": 1.02, "PBEsol": 1.021}, "force_constant_eV_per_Å2": 42.3}, {"assignment": "symmetric N–H stretch of weakly hydrogen-bonded NH₂ on Si", "at": "N111 N112", "modes": 2, "harmonic_per_cm": {"r²SCAN+rVV10": 3460, "rev-vdW-DF2": 3340, "PBEsol": 3284}, "with_anharmonicity_per_cm": 3296, "harmonic_with_D_per_cm": 2508, "normal_intensity_km_per_mol": {"r²SCAN+rVV10": 1.5, "rev-vdW-DF2": 0.4, "PBEsol": 0.1}, "bond_Å": {"r²SCAN+rVV10": 1.015, "rev-vdW-DF2": 1.026, "PBEsol": 1.032}, "force_constant_eV_per_Å2": 40.7, "hydrogen_bond": "2.47 Å from H to N"}, {"assignment": "symmetric N–H stretch of weakly hydrogen-bonded NH₂ on Si", "at": "N99", "modes": 1, "harmonic_per_cm": {"r²SCAN+rVV10": 3422, "rev-vdW-DF2": 3308, "PBEsol": 3254}, "with_anharmonicity_per_cm": 3254, "harmonic_with_D_per_cm": 2484, "bond_Å": {"r²SCAN+rVV10": 1.018, "rev-vdW-DF2": 1.028, "PBEsol": 1.033}, "force_constant_eV_per_Å2": 40.0, "hydrogen_bond": "2.44 Å from H to N"}, {"assignment": "scissor of NH₂ on Si", "at": "N99 N111 N112", "modes": 3, "harmonic_per_cm": {"r²SCAN+rVV10": 1573, "rev-vdW-DF2": 1529, "PBEsol": 1512}, "range_per_cm": [1562, 1597], "harmonic_with_D_per_cm": 1178}, {"assignment": "rock of NH₂ on Si", "at": "N99 N111 N112", "share_percent": 79, "mixed_with": "motion of the slab's own bonds (15%)", "modes": 3, "harmonic_per_cm": {"r²SCAN+rVV10": 917, "rev-vdW-DF2": 908, "PBEsol": 916}, "range_per_cm": [914, 920], "harmonic_with_D_per_cm": 764}, {"assignment": "Si–N stretch of NH₂ on Si", "at": "N99 N111 N112", "modes": 3, "harmonic_per_cm": {"r²SCAN+rVV10": 891, "rev-vdW-DF2": 864, "PBEsol": 868}, "range_per_cm": [873, 897], "by_field_per_cm": {"normal": 897, "in_plane": 873}, "harmonic_with_D_per_cm": 848, "bond_Å": {"r²SCAN+rVV10": 1.707, "rev-vdW-DF2": 1.719, "PBEsol": 1.718}, "force_constant_eV_per_Å2": 22.6}], "strongest_left_out_for_their_coupling": ["wag of NH₂ on Si", "torsion of NH₂ on Si"], "agreement": "rev-vdW-DF2's wavenumbers lie a mean 2.8% below r²SCAN+rVV10's, and it agrees on the order of 4 of 4 pairs of bands 20 to 200 cm⁻¹ apart. PBEsol's wavenumbers lie a mean 3.2% below r²SCAN+rVV10's, and it agrees on the order of 4 of 4 pairs of bands 20 to 200 cm⁻¹ apart."}, "after_the_step": {"moving_atoms": "HfSi₃C₉H₂₉N₆", "modes_given": "97 of 144", "bands": [{"assignment": "antisymmetric N–H stretch of hydrogen-bonded NH₂ on Si", "at": "N111", "modes": 1, "harmonic_per_cm": {"r²SCAN+rVV10": 3522, "rev-vdW-DF2": 3409, "PBEsol": 3368}, "with_anharmonicity_per_cm": 3348, "harmonic_with_D_per_cm": 2602, "bond_Å": {"r²SCAN+rVV10": 1.014, "rev-vdW-DF2": 1.024, "PBEsol": 1.029}, "force_constant_eV_per_Å2": 40.8, "hydrogen_bond": "2.30 Å from H to N"}, {"assignment": "N–H stretch of NH on Hf and Si", "at": "N112", "modes": 1, "harmonic_per_cm": {"r²SCAN+rVV10": 3469, "rev-vdW-DF2": 3366, "PBEsol": 3385}, "with_anharmonicity_per_cm": 3312, "harmonic_with_D_per_cm": 2532, "normal_intensity_km_per_mol": {"r²SCAN+rVV10": 1.4, "rev-vdW-DF2": 1.2, "PBEsol": 1.6}, "bond_Å": {"r²SCAN+rVV10": 1.019, "rev-vdW-DF2": 1.028, "PBEsol": 1.029}, "force_constant_eV_per_Å2": 39.8}, {"assignment": "N–H stretch of weakly hydrogen-bonded NH₂ on Hf and Si", "at": "N99", "modes": 1, "harmonic_per_cm": {"r²SCAN+rVV10": 3447, "rev-vdW-DF2": 3343, "PBEsol": 3333}, "with_anharmonicity_per_cm": 3286, "harmonic_with_D_per_cm": 2527, "bond_Å": {"r²SCAN+rVV10": 1.021, "rev-vdW-DF2": 1.03, "PBEsol": 1.033}, "force_constant_eV_per_Å2": 38.5, "hydrogen_bond": "2.41 Å from H to N"}, {"assignment": "symmetric N–H stretch of hydrogen-bonded NH₂ on Si", "at": "N111", "modes": 1, "harmonic_per_cm": {"r²SCAN+rVV10": 3412, "rev-vdW-DF2": 3308, "PBEsol": 3260}, "with_anharmonicity_per_cm": 3230, "harmonic_with_D_per_cm": 2470, "bond_Å": {"r²SCAN+rVV10": 1.014, "rev-vdW-DF2": 1.024, "PBEsol": 1.029}, "force_constant_eV_per_Å2": 40.3, "hydrogen_bond": "2.16 Å from H to N"}, {"assignment": "N–H stretch of weakly hydrogen-bonded NH₂ on Hf and Si", "at": "N99", "modes": 1, "harmonic_per_cm": {"r²SCAN+rVV10": 3314, "rev-vdW-DF2": 3160, "PBEsol": 3085}, "with_anharmonicity_per_cm": 3140, "harmonic_with_D_per_cm": 2407, "bond_Å": {"r²SCAN+rVV10": 1.027, "rev-vdW-DF2": 1.04, "PBEsol": 1.046}, "force_constant_eV_per_Å2": 36.8, "hydrogen_bond": "2.35 Å from H to N"}, {"assignment": "antisymmetric C–H stretch of CH₃ on C", "at": "C122 C146 C158", "modes": 5, "harmonic_per_cm": {"r²SCAN+rVV10": 3086, "rev-vdW-DF2": 3001, "PBEsol": 3020}, "range_per_cm": [3078, 3103], "by_field_per_cm": {"normal": 3092, "in_plane": 3084}, "with_anharmonicity_per_cm": 2957, "harmonic_with_D_per_cm": 2285, "normal_intensity_km_per_mol": {"r²SCAN+rVV10": 34, "rev-vdW-DF2": 29, "PBEsol": 25}, "in_plane_intensity_km_per_mol": {"PBEsol": 100}, "bond_Å": {"r²SCAN+rVV10": 1.094, "rev-vdW-DF2": 1.103, "PBEsol": 1.104}, "force_constant_eV_per_Å2": 29.6}, {"assignment": "C–H stretch of CH₃ on N", "at": "C125 C149", "share_percent": 69, "mixed_with": "antisymmetric C–H stretch of CH₃ on C (20%)", "modes": 2, "harmonic_per_cm": {"r²SCAN+rVV10": 3083, "rev-vdW-DF2": 3009, "PBEsol": 3010}, "range_per_cm": [3066, 3088], "by_field_per_cm": {"normal": 3072, "in_plane": 3086}, "with_anharmonicity_per_cm": 2954, "harmonic_with_D_per_cm": 2278, "normal_intensity_km_per_mol": {"r²SCAN+rVV10": 5.2, "rev-vdW-DF2": 2.3, "PBEsol": 0.2}, "in_plane_intensity_km_per_mol": {"PBEsol": 14}, "bond_Å": {"r²SCAN+rVV10": 1.093, "rev-vdW-DF2": 1.101, "PBEsol": 1.104}, "force_constant_eV_per_Å2": 29.6}, {"assignment": "C–H stretch of CH₂ on C and N", "at": "C147", "share_percent": 54, "mixed_with": "antisymmetric C–H stretch of CH₃ on C (46%)", "modes": 1, "harmonic_per_cm": {"r²SCAN+rVV10": 3081, "rev-vdW-DF2": 2997, "PBEsol": 3008}, "with_anharmonicity_per_cm": 2944, "harmonic_with_D_per_cm": 2276, "normal_intensity_km_per_mol": {"r²SCAN+rVV10": 5.2, "rev-vdW-DF2": 2.9, "PBEsol": 3.8}, "in_plane_intensity_km_per_mol": {"PBEsol": 33}, "bond_Å": {"r²SCAN+rVV10": 1.093, "rev-vdW-DF2": 1.102, "PBEsol": 1.105}, "force_constant_eV_per_Å2": 29.5}, {"assignment": "antisymmetric C–H stretch of CH₃ on N", "at": "C149 C161", "share_percent": 74, "modes": 2, "harmonic_per_cm": {"r²SCAN+rVV10": 3062, "rev-vdW-DF2": 2986, "PBEsol": 2992}, "range_per_cm": [3059, 3067], "with_anharmonicity_per_cm": 2928, "harmonic_with_D_per_cm": 2263, "normal_intensity_km_per_mol": {"r²SCAN+rVV10": 1.6, "rev-vdW-DF2": 7.5, "PBEsol": 2.3}, "in_plane_intensity_km_per_mol": {"PBEsol": 30}, "bond_Å": {"r²SCAN+rVV10": 1.095, "rev-vdW-DF2": 1.103, "PBEsol": 1.105}, "force_constant_eV_per_Å2": 29.2}, {"assignment": "symmetric C–H stretch of CH₃ on C", "at": "C122 C146 C158", "modes": 3, "harmonic_per_cm": {"r²SCAN+rVV10": 3005, "rev-vdW-DF2": 2927, "PBEsol": 2938}, "range_per_cm": [3002, 3008], "with_anharmonicity_per_cm": 2876, "harmonic_with_D_per_cm": 2160, "normal_intensity_km_per_mol": {"r²SCAN+rVV10": 1.2, "rev-vdW-DF2": 1.4, "PBEsol": 0.7}, "in_plane_intensity_km_per_mol": {"PBEsol": 100}, "bond_Å": {"r²SCAN+rVV10": 1.095, "rev-vdW-DF2": 1.103, "PBEsol": 1.105}, "force_constant_eV_per_Å2": 29.4}, {"assignment": "antisymmetric C–H stretch of CH₃ on N", "at": "C125 C149 C161", "modes": 3, "harmonic_per_cm": {"r²SCAN+rVV10": 2965, "rev-vdW-DF2": 2880, "PBEsol": 2894}, "range_per_cm": [2959, 2972], "by_field_per_cm": {"normal": 2969, "in_plane": 2964}, "with_anharmonicity_per_cm": 2835, "harmonic_with_D_per_cm": 2194, "normal_intensity_km_per_mol": {"r²SCAN+rVV10": 17, "rev-vdW-DF2": 20, "PBEsol": 18}, "in_plane_intensity_km_per_mol": {"PBEsol": 130}, "bond_Å": {"r²SCAN+rVV10": 1.101, "rev-vdW-DF2": 1.111, "PBEsol": 1.112}, "force_constant_eV_per_Å2": 27.1}, {"assignment": "symmetric C–H stretch of CH₃ on N", "at": "C149 C161", "modes": 2, "harmonic_per_cm": {"r²SCAN+rVV10": 2926, "rev-vdW-DF2": 2846, "PBEsol": 2856}, "range_per_cm": [2923, 2929], "with_anharmonicity_per_cm": 2793, "harmonic_with_D_per_cm": 2102, "normal_intensity_km_per_mol": {"r²SCAN+rVV10": 140, "rev-vdW-DF2": 130, "PBEsol": 100}, "in_plane_intensity_km_per_mol": {"PBEsol": 100}, "bond_Å": {"r²SCAN+rVV10": 1.102, "rev-vdW-DF2": 1.111, "PBEsol": 1.113}, "force_constant_eV_per_Å2": 27.1}, {"assignment": "C–H stretch of CH₂ on C and N", "at": "C123 C147 C159", "modes": 5, "harmonic_per_cm": {"r²SCAN+rVV10": 2919, "rev-vdW-DF2": 2833, "PBEsol": 2844}, "range_per_cm": [2896, 2979], "by_field_per_cm": {"normal": 2933, "in_plane": 2916}, "with_anharmonicity_per_cm": 2779, "harmonic_with_D_per_cm": 2140, "normal_intensity_km_per_mol": {"r²SCAN+rVV10": 54, "rev-vdW-DF2": 21, "PBEsol": 62}, "in_plane_intensity_km_per_mol": {"PBEsol": 320}, "bond_Å": {"r²SCAN+rVV10": 1.104, "rev-vdW-DF2": 1.113, "PBEsol": 1.115}, "force_constant_eV_per_Å2": 26.6}, {"assignment": "C–H stretch of CH₃ on N", "at": "C125", "modes": 1, "harmonic_per_cm": {"r²SCAN+rVV10": 2915, "rev-vdW-DF2": 2834, "PBEsol": 2843}, "with_anharmonicity_per_cm": 2788, "harmonic_with_D_per_cm": 2099, "normal_intensity_km_per_mol": {"r²SCAN+rVV10": 46, "rev-vdW-DF2": 79, "PBEsol": 60}, "in_plane_intensity_km_per_mol": {"PBEsol": 18}, "bond_Å": {"r²SCAN+rVV10": 1.104, "rev-vdW-DF2": 1.113, "PBEsol": 1.115}, "force_constant_eV_per_Å2": 26.6}, {"assignment": "scissor of NH₂ on Hf and Si", "at": "N99", "modes": 1, "harmonic_per_cm": {"r²SCAN+rVV10": 1602, "rev-vdW-DF2": 1562, "PBEsol": 1537}, "harmonic_with_D_per_cm": 1192, "in_plane_intensity_km_per_mol": {"PBEsol": 2.0}}, {"assignment": "scissor of NH₂ on Si", "at": "N111", "modes": 1, "harmonic_per_cm": {"r²SCAN+rVV10": 1570, "rev-vdW-DF2": 1524, "PBEsol": 1499}, "harmonic_with_D_per_cm": 1170}, {"assignment": "scissor of CH₂ on C and N", "at": "C147 C159", "share_percent": 58, "mixed_with": "antisymmetric deformation of CH₃ on N (19%); antisymmetric deformation of CH₃ on C (18%)", "modes": 2, "harmonic_per_cm": {"r²SCAN+rVV10": 1495, "rev-vdW-DF2": 1451, "PBEsol": 1427}, "range_per_cm": [1482, 1512], "harmonic_with_D_per_cm": 1089, "normal_intensity_km_per_mol": {"r²SCAN+rVV10": 3.0, "rev-vdW-DF2": 2.8, "PBEsol": 5.0}, "in_plane_intensity_km_per_mol": {"PBEsol": 5.3}}, {"assignment": "antisymmetric deformation of CH₃ on N", "at": "C125 C149 C161", "share_percent": 69, "mixed_with": "antisymmetric deformation of CH₃ on C (21%)", "modes": 6, "harmonic_per_cm": {"r²SCAN+rVV10": 1480, "rev-vdW-DF2": 1436, "PBEsol": 1412}, "range_per_cm": [1459, 1497], "by_field_per_cm": {"normal": 1475, "in_plane": 1482}, "harmonic_with_D_per_cm": 1062, "normal_intensity_km_per_mol": {"r²SCAN+rVV10": 6.7, "rev-vdW-DF2": 7.0, "PBEsol": 6.2}, "in_plane_intensity_km_per_mol": {"PBEsol": 35}}, {"assignment": "antisymmetric deformation of CH₃ on C", "at": "C122 C146 C158", "share_percent": 57, "mixed_with": "scissor of CH₂ on C and N (21%); antisymmetric deformation of CH₃ on N (16%)", "modes": 7, "harmonic_per_cm": {"r²SCAN+rVV10": 1478, "rev-vdW-DF2": 1435, "PBEsol": 1412}, "range_per_cm": [1460, 1496], "by_field_per_cm": {"normal": 1474, "in_plane": 1479}, "harmonic_with_D_per_cm": 1064, "normal_intensity_km_per_mol": {"r²SCAN+rVV10": 6.6, "rev-vdW-DF2": 5.2, "PBEsol": 7.2}, "in_plane_intensity_km_per_mol": {"PBEsol": 31}}, {"assignment": "umbrella of CH₃ on N", "at": "C125 C149 C161", "modes": 3, "harmonic_per_cm": {"r²SCAN+rVV10": 1435, "rev-vdW-DF2": 1396, "PBEsol": 1370}, "range_per_cm": [1428, 1438], "harmonic_with_D_per_cm": 1113, "normal_intensity_km_per_mol": {"r²SCAN+rVV10": 0.9, "rev-vdW-DF2": 0.8, "PBEsol": 1.9}, "in_plane_intensity_km_per_mol": {"PBEsol": 15}}, {"assignment": "umbrella of CH₃ on C", "at": "C122 C146 C158", "share_percent": 78, "modes": 3, "harmonic_per_cm": {"r²SCAN+rVV10": 1387, "rev-vdW-DF2": 1353, "PBEsol": 1331}, "range_per_cm": [1380, 1397], "normal_intensity_km_per_mol": {"r²SCAN+rVV10": 2.8, "rev-vdW-DF2": 2.7, "PBEsol": 2.6}, "in_plane_intensity_km_per_mol": {"PBEsol": 87}}, {"assignment": "wag of CH₂ on C and N", "at": "C123 C147 C159", "share_percent": 65, "mixed_with": "umbrella of CH₃ on C (18%)", "modes": 3, "harmonic_per_cm": {"r²SCAN+rVV10": 1364, "rev-vdW-DF2": 1326, "PBEsol": 1306}, "range_per_cm": [1363, 1376], "normal_intensity_km_per_mol": {"r²SCAN+rVV10": 4.6, "rev-vdW-DF2": 3.1, "PBEsol": 5.5}, "in_plane_intensity_km_per_mol": {"PBEsol": 37}}, {"assignment": "twist of CH₂ on C and N", "at": "C123 C147 C159", "share_percent": 64, "modes": 3, "harmonic_per_cm": {"r²SCAN+rVV10": 1324, "rev-vdW-DF2": 1283, "PBEsol": 1270}, "range_per_cm": [1296, 1330], "by_field_per_cm": {"normal": 1328, "in_plane": 1320}, "normal_intensity_km_per_mol": {"r²SCAN+rVV10": 14, "rev-vdW-DF2": 15, "PBEsol": 16}, "in_plane_intensity_km_per_mol": {"PBEsol": 10}}, {"assignment": "rock of CH₃ on N", "at": "C149 C161", "share_percent": 38, "mixed_with": "rock of CH₃ on C (19%)", "modes": 2, "harmonic_per_cm": {"r²SCAN+rVV10": 1233, "rev-vdW-DF2": 1197, "PBEsol": 1196}, "range_per_cm": [1227, 1236], "normal_intensity_km_per_mol": {"r²SCAN+rVV10": 2.1, "rev-vdW-DF2": 1.7, "PBEsol": 4.1}, "in_plane_intensity_km_per_mol": {"PBEsol": 150}}, {"assignment": "rock of CH₃ on C", "at": "C122", "share_percent": 26, "mixed_with": "rock of CH₃ on N (21%); rock of CH₂ on C and N (21%)", "modes": 1, "harmonic_per_cm": {"r²SCAN+rVV10": 1224, "rev-vdW-DF2": 1187}, "normal_intensity_km_per_mol": {"r²SCAN+rVV10": 12, "rev-vdW-DF2": 12}}, {"assignment": "N–C stretch of CH₂ on C and N", "at": "C123 C147", "share_percent": 37, "mixed_with": "N–C stretch of CH₃ on N (31%)", "modes": 2, "harmonic_per_cm": {"r²SCAN+rVV10": 1173, "rev-vdW-DF2": 1145, "PBEsol": 1163}, "range_per_cm": [1169, 1180], "by_field_per_cm": {"normal": 1170, "in_plane": 1175}, "bond_Å": {"r²SCAN+rVV10": 1.453, "rev-vdW-DF2": 1.458, "PBEsol": 1.451}, "force_constant_eV_per_Å2": 18.6}, {"assignment": "rock of CH₂ on C and N", "at": "C159", "share_percent": 34, "mixed_with": "rock of CH₃ on C (28%); rock of CH₃ on N (22%)", "modes": 1, "harmonic_per_cm": {"r²SCAN+rVV10": 1164, "rev-vdW-DF2": 1129, "PBEsol": 1114}, "normal_intensity_km_per_mol": {"r²SCAN+rVV10": 0.9, "rev-vdW-DF2": 1.5, "PBEsol": 3.5}}, {"assignment": "N–C stretch of CH₃ on N", "at": "C161", "share_percent": 37, "mixed_with": "N–C stretch of CH₂ on C and N (27%); C–C stretch of CH₃ on C (15%)", "modes": 1, "harmonic_per_cm": {"r²SCAN+rVV10": 1130, "rev-vdW-DF2": 1104, "PBEsol": 1133}, "bond_Å": {"r²SCAN+rVV10": 1.457, "rev-vdW-DF2": 1.462, "PBEsol": 1.453}, "force_constant_eV_per_Å2": 19.2}, {"assignment": "rock of CH₃ on N", "at": "C125 C149 C161", "share_percent": 54, "mixed_with": "rock of CH₃ on C (17%)", "modes": 5, "harmonic_per_cm": {"r²SCAN+rVV10": 1106, "rev-vdW-DF2": 1074, "PBEsol": 1062}, "range_per_cm": [1097, 1130], "by_field_per_cm": {"normal": 1103, "in_plane": 1108}, "harmonic_with_D_per_cm": 869}, {"assignment": "rock of CH₃ on C", "at": "C122 C146 C158", "share_percent": 37, "mixed_with": "C–C stretch of CH₃ on C (20%)", "modes": 3, "harmonic_per_cm": {"r²SCAN+rVV10": 1072, "rev-vdW-DF2": 1044, "PBEsol": 1043}, "range_per_cm": [1059, 1084], "by_field_per_cm": {"normal": 1061, "in_plane": 1074}}, {"assignment": "bend of NH on Hf and Si", "at": "N112", "share_percent": 60, "modes": 1, "harmonic_per_cm": {"r²SCAN+rVV10": 1053, "rev-vdW-DF2": 1031, "PBEsol": 1010}}, {"assignment": "twist of NH₂ on Hf and Si", "at": "N99", "share_percent": 62, "mixed_with": "rock of NH₂ on Hf and Si (16%)", "modes": 1, "harmonic_per_cm": {"r²SCAN+rVV10": 1023, "rev-vdW-DF2": 1021, "PBEsol": 1033}, "in_plane_intensity_km_per_mol": {"PBEsol": 0.4}}, {"assignment": "C–C stretch of CH₃ on C", "at": "C122 C158", "share_percent": 35, "mixed_with": "N–C stretch of CH₃ on N (32%)", "modes": 2, "harmonic_per_cm": {"r²SCAN+rVV10": 1022, "rev-vdW-DF2": 999, "PBEsol": 1005}, "range_per_cm": [1007, 1041], "by_field_per_cm": {"normal": 1033, "in_plane": 1020}, "bond_Å": {"r²SCAN+rVV10": 1.521, "rev-vdW-DF2": 1.527, "PBEsol": 1.519}, "force_constant_eV_per_Å2": 18.4}, {"assignment": "N–C stretch of CH₃ on N", "at": "C149", "share_percent": 39, "mixed_with": "C–C stretch of CH₃ on C (23%)", "modes": 1, "harmonic_per_cm": {"r²SCAN+rVV10": 987, "rev-vdW-DF2": 964, "PBEsol": 982}, "normal_intensity_km_per_mol": {"r²SCAN+rVV10": 1.6, "rev-vdW-DF2": 1.1, "PBEsol": 0.2}, "bond_Å": {"r²SCAN+rVV10": 1.453, "rev-vdW-DF2": 1.459, "PBEsol": 1.45}, "force_constant_eV_per_Å2": 19.5}, {"assignment": "Si–N stretch of NH on Hf and Si", "at": "N112", "share_percent": 59, "modes": 1, "harmonic_per_cm": {"r²SCAN+rVV10": 938, "rev-vdW-DF2": 912, "PBEsol": 911}, "bond_Å": {"r²SCAN+rVV10": 1.69, "rev-vdW-DF2": 1.702, "PBEsol": 1.7}, "force_constant_eV_per_Å2": 22.1}, {"assignment": "Si–N stretch of NH₂ on Si", "at": "N111", "share_percent": 75, "modes": 1, "harmonic_per_cm": {"r²SCAN+rVV10": 928, "rev-vdW-DF2": 900, "PBEsol": 902}, "harmonic_with_D_per_cm": 878, "bond_Å": {"r²SCAN+rVV10": 1.684, "rev-vdW-DF2": 1.695, "PBEsol": 1.696}, "force_constant_eV_per_Å2": 25.1}, {"assignment": "rock of NH₂ on Si", "at": "N111", "share_percent": 33, "modes": 2, "harmonic_per_cm": {"r²SCAN+rVV10": 895, "rev-vdW-DF2": 873, "PBEsol": 881}, "range_per_cm": [890, 898], "by_field_per_cm": {"normal": 890, "in_plane": 895}, "harmonic_with_D_per_cm": 741}, {"assignment": "C–C stretch of CH₃ on C", "at": "C122 C146", "share_percent": 32, "mixed_with": "N–C stretch of CH₂ on C and N (23%)", "modes": 2, "harmonic_per_cm": {"r²SCAN+rVV10": 883, "rev-vdW-DF2": 861, "PBEsol": 869}, "range_per_cm": [879, 886], "harmonic_with_D_per_cm": 732, "bond_Å": {"r²SCAN+rVV10": 1.53, "rev-vdW-DF2": 1.535, "PBEsol": 1.526}, "force_constant_eV_per_Å2": 16.7}, {"assignment": "wag of NH₂ on Hf and Si", "at": "N99", "share_percent": 57, "modes": 1, "harmonic_per_cm": {"r²SCAN+rVV10": 883, "rev-vdW-DF2": 884, "PBEsol": 870}}, {"assignment": "rock of CH₂ on C and N", "at": "C159", "share_percent": 44, "mixed_with": "rock of CH₃ on C (44%)", "modes": 1, "harmonic_per_cm": {"r²SCAN+rVV10": 808, "rev-vdW-DF2": 787, "PBEsol": 773}, "harmonic_with_D_per_cm": 592, "normal_intensity_km_per_mol": {"r²SCAN+rVV10": 0.4, "rev-vdW-DF2": 0.3, "PBEsol": 0.0}}, {"assignment": "rock of CH₃ on C", "at": "C122 C146", "share_percent": 44, "mixed_with": "rock of CH₂ on C and N (42%)", "modes": 2, "harmonic_per_cm": {"r²SCAN+rVV10": 793, "rev-vdW-DF2": 774, "PBEsol": 762}, "range_per_cm": [786, 796], "by_field_per_cm": {"normal": 787, "in_plane": 794}, "harmonic_with_D_per_cm": 585}, {"assignment": "Si–N stretch of NH₂ on Hf and Si", "at": "N99", "coupling_percent": 4, "modes": 1, "harmonic_per_cm": {"r²SCAN+rVV10": 791, "rev-vdW-DF2": 766, "PBEsol": 783}, "harmonic_with_D_per_cm": 771, "bond_Å": {"r²SCAN+rVV10": 1.756, "rev-vdW-DF2": 1.768, "PBEsol": 1.76}, "force_constant_eV_per_Å2": 16.0}, {"assignment": "Hf–N stretch of N on two C and Hf", "at": "N124 N148", "share_percent": 26, "mixed_with": "rock of CH₃ on C (17%); rock of CH₃ on N (16%)", "modes": 2, "harmonic_per_cm": {"r²SCAN+rVV10": 567, "rev-vdW-DF2": 553, "PBEsol": 552}, "range_per_cm": [564, 571], "by_field_per_cm": {"normal": 571, "in_plane": 566}, "harmonic_with_D_per_cm": 489, "bond_Å": {"r²SCAN+rVV10": 2.063, "rev-vdW-DF2": 2.073, "PBEsol": 2.065}, "force_constant_eV_per_Å2": 15.1}, {"assignment": "Hf–N stretch of N on two C and Hf", "at": "N160", "share_percent": 22, "mixed_with": "rock of NH₂ on Hf and Si (21%)", "coupling_percent": 4, "modes": 1, "harmonic_per_cm": {"r²SCAN+rVV10": 520, "rev-vdW-DF2": 511}, "normal_intensity_km_per_mol": {"r²SCAN+rVV10": 0.7, "rev-vdW-DF2": 1.8}, "bond_Å": {"r²SCAN+rVV10": 2.059, "rev-vdW-DF2": 2.07, "PBEsol": 2.063}, "force_constant_eV_per_Å2": 15.6}, {"assignment": "rock of NH₂ on Hf and Si", "at": "N99", "share_percent": 40, "coupling_percent": 6, "modes": 1, "harmonic_per_cm": {"r²SCAN+rVV10": 498, "rev-vdW-DF2": 490, "PBEsol": 491}, "harmonic_with_D_per_cm": 396}, {"assignment": "skeletal bend at N on two C and Hf", "at": "N124 N148", "share_percent": 43, "mixed_with": "skeletal bend at Hf on five N (22%)", "modes": 2, "harmonic_per_cm": {"r²SCAN+rVV10": 423, "rev-vdW-DF2": 415, "PBEsol": 409}, "range_per_cm": [419, 428], "by_field_per_cm": {"normal": 428, "in_plane": 420}, "harmonic_with_D_per_cm": 369}, {"assignment": "skeletal bend at N on two C and Hf", "at": "N160", "share_percent": 43, "mixed_with": "skeletal bend at Hf on five N (28%)", "coupling_percent": 6, "modes": 1, "harmonic_per_cm": {"r²SCAN+rVV10": 345, "rev-vdW-DF2": 336, "PBEsol": 332}, "harmonic_with_D_per_cm": 303}, {"assignment": "torsion of CH₃ on N", "at": "C149", "share_percent": 38, "mixed_with": "Hf–N stretch of N on two C and Hf (15%)", "modes": 1, "harmonic_per_cm": {"r²SCAN+rVV10": 304, "rev-vdW-DF2": 293, "PBEsol": 284}, "harmonic_with_D_per_cm": 251, "normal_intensity_km_per_mol": {"r²SCAN+rVV10": 1.9, "rev-vdW-DF2": 2.3, "PBEsol": 0.0}}], "strongest_left_out_for_their_coupling": ["torsion of NH₂ on Si", "bend of NH on Hf and Si", "wag of NH₂ on Si", "Hf–N stretch of NH on Hf and Si", "Hf–N stretch of N on two C and Hf", "skeletal bend at Hf on five N"], "agreement": "rev-vdW-DF2's wavenumbers lie a mean 2.6% below r²SCAN+rVV10's, and it agrees on the order of 186 of 186 pairs of bands 20 to 200 cm⁻¹ apart. PBEsol's wavenumbers lie a mean 3.0% below r²SCAN+rVV10's, and it agrees on the order of 170 of 173 pairs of bands 20 to 200 cm⁻¹ apart."}, "difference_spectrum": {"about": "r²SCAN+rVV10's harmonic spectrum of the moving groups alone, after the step less before, for a field along the normal, with Gaussian lines 20 cm⁻¹ wide at half height. These are its largest peaks above 960 cm⁻¹ that come from the bands given, each as the km/mol of one line of the same height. A band that only shifts makes a loss beside a gain, though one of the two can be too low or too weak to be listed. Gases aren't included. Nor are any groups that were held, whose intensities can change by as much or more, as an adsorbate screens or turns them.", "peaks": [{"per_cm": 3522, "mostly": "antisymmetric N–H stretch of hydrogen-bonded NH₂ on Si"}, {"per_cm": 3447, "mostly": "N–H stretch of weakly hydrogen-bonded NH₂ on Hf and Si"}, {"per_cm": 3412, "mostly": "symmetric N–H stretch of hydrogen-bonded NH₂ on Si"}, {"per_cm": 3091, "gain": 27, "mostly": "antisymmetric C–H stretch of CH₃ on C"}, {"per_cm": 2974, "gain": 27, "mostly": "C–H stretch of CH₂ on C and N"}, {"per_cm": 2923, "mostly": "symmetric C–H stretch of CH₃ on N"}, {"per_cm": 1594, "mostly": "scissor of NH₂ on Si"}, {"per_cm": 1562, "mostly": "scissor of NH₂ on Si"}, {"per_cm": 1329, "gain": 13, "mostly": "twist of CH₂ on C and N"}, {"per_cm": 1225, "gain": 13, "mostly": "rock of CH₃ on C"}, {"per_cm": 1169, "mostly": "N–C stretch of CH₂ on C and N"}, {"per_cm": 1052, "mostly": "bend of NH on Hf and Si"}], "held_groups": "By PBEsol's forces in fields of ±0.1 V/Å, and with each bond as a local mode, the held bonds' stretches' summed normal intensity goes from 41 to 38 km/mol for 10 N–H."}, "run_times": ["r²SCAN+rVV10 relaxation in VASP, after a rough warm-up in PBEsol, 2 runs (120 to 156 atoms): 840 to 7,614 s each on 32 vCPUs (AMD EPYC).", "r²SCAN+rVV10 force constants and dipole derivatives by finite differences in VASP, after a rough warm-up in PBEsol, 17 runs (120 to 156 atoms): 1,317 to 8,250 s each on 32 vCPUs (AMD EPYC, Intel Xeon).", "rev-vdW-DF2 relaxation in VASP, after a rough warm-up in PBEsol, 2 runs (120 to 156 atoms): 842 to 3,760 s each on 16 vCPUs (Intel Xeon).", "rev-vdW-DF2 force constants and dipole derivatives by finite differences in VASP, after a rough warm-up in PBEsol, 11 runs (120 to 156 atoms): 1,278 to 12,149 s each on 16 vCPUs (AMD EPYC, Intel Xeon).", "PBEsol relaxation in VASP, after a rough warm-up in PBEsol, 2 runs (120 to 156 atoms): 527 to 2,042 s each on 16 vCPUs (AMD EPYC).", "PBEsol force constants and dipole derivatives by finite differences in VASP, after a rough warm-up in PBEsol, 11 runs (120 to 156 atoms): 403 to 5,932 s each on 16 vCPUs (AMD EPYC).", "PBEsol Born charges by perturbation theory in VASP, after a rough warm-up in PBEsol, 2 runs (120 to 156 atoms): 3,342 to 14,061 s each on 16 vCPUs (AMD EPYC).", "PBEsol forces in two fields along the normal in VASP, after a rough warm-up in PBEsol, 2 runs (120 to 156 atoms): 333 to 740 s each on 16 vCPUs (AMD EPYC)."]}